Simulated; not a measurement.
{"material": "amorphous B₀.₇La₀.₃O₁.₅ on monolayer WSe₂", "family": "amorphous insulators on monolayer channels", "design": {"channel": "WSe2", "host": "B", "guest": "La", "share": 0.3, "nitrogen": 0}, "what": "one cell of amorphous B₀.₇La₀.₃O₁.₅", "formula": "La14B32O69", "method": "Quenched from the melt with the learned potential PET-MAD, which also gave the vibrations, and relaxed with its cell in r²SCAN (our DFT code). The gap with vibrations is from one snapshot, so its difference from the gap at rest is noisy. A gap is at Γ. It passes over one filled level for every 20 anions, and up to as many empty ones that are spread over fewer than ten atoms. The optical permittivity is from r²SCAN in VASP.", "check_against_measurements": {"summary": "This method failed its check, against 20 barriers for holes by photoemission on MoS₂ and WS₂ of one or more layers. A change of insulator was 1.31 eV off (root mean square), where 0.5 was allowed and predicting no change gives 1.28. The values were 1.0 eV off, and the worst, one each of TiO₂ and ZnO, 2.5 eV. Three changes of channel on silica were 0.95 eV off, against 0.57. Six conduction edges by internal photoemission were from 0.4 eV too low to 1.4 eV too high. These figures are from before hydrogen was tethered to the anions in the melt. The channel's gap, which the barrier for electrons subtracts, is unchecked, as are the density, the permittivity and the bonds.", "properties": {}}, "caveats": ["By our own rule, a cell is partly crystallised if its cations' strongest Bragg peak is over half a perfect crystal's. Glassy ones have 0.15 to 0.4 of it, and some lie between.", "The hybrid's gaps of these glasses can miss those of real films by about 2 eV either way. Silica's is 9.9 eV against a measured 8.9 (Afanas'ev and Stesmans, 2000)."], "quench_ps": 13.8, "partly_crystallised": false, "density_g_cm3": 3.714, "optical_permittivity_zz": 2.874, "gap_ev": {"r2scan": 4.891, "hse06": 6.224, "dielectric_dependent_pbe0": 7.925, "dielectric_dependent_pbe0_with_vibrations": 7.61}, "cations": {"B": {"anions_around": 3.0, "median_bond_angstrom": 1.378}, "La": {"anions_around": 7.857, "median_bond_angstrom": 2.547}}, "largest_force_left_ev_angstrom": 0.063, "structure_from_learned_potential": {"lattice_angstrom": [[11.608, 0.0, 0.0], [0.0, 11.608, 0.0], [0.0, 0.0, 11.608]], "sites_fractional": [["O", 0.6926, 0.561, 0.9513], ["La", 0.6531, 0.7432, 0.6088], ["La", 0.1021, 0.056, 0.3705], ["O", 0.8805, 0.042, 0.3834], ["O", 0.0556, 0.8874, 0.4943], ["O", 0.6342, 0.1547, 0.166], ["O", 0.3495, 0.274, 0.9083], ["B", 0.4612, 0.1711, 0.6922], ["O", 0.452, 0.2407, 0.1421], ["O", 0.0354, 0.1452, 0.2108], ["O", 0.7731, 0.5908, 0.1358], ["O", 0.3043, 0.8177, 0.0378], ["O", 0.0377, 0.5068, 0.1201], ["O", 0.0891, 0.2237, 0.6707], ["O", 0.1434, 0.0276, 0.6904], ["B", 0.7131, 0.235, 0.1161], ["La", 0.9464, 0.7073, 0.1757], ["O", 0.6968, 0.9778, 0.3392], ["O", 0.9919, 0.2284, 0.493], ["La", 0.4573, 0.6968, 0.9464], ["B", 0.1169, 0.7101, 0.6834], ["B", 0.2911, 0.0036, 0.1932], ["B", 0.1258, 0.4469, 0.1671], ["La", 0.8636, 0.4229, 0.0313], ["B", 0.0918, 0.2991, 0.4598], ["O", 0.0855, 0.4132, 0.46], ["B", 0.6019, 0.3268, 0.7198], ["B", 0.814, 0.3702, 0.7516], ["B", 0.8738, 0.6581, 0.8508], ["O", 0.668, 0.1298, 0.5576], ["O", 0.7769, 0.299, 0.1904], ["O", 0.3169, 0.5849, 0.0394], ["O", 0.2259, 0.495, 0.2075], ["O", 0.9135, 0.1197, 0.6562], ["O", 0.3482, 0.0142, 0.0858], ["B", 0.375, 0.6728, 0.6867], ["O", 0.8712, 0.7758, 0.8352], ["O", 0.7907, 0.6036, 0.7787], ["O", 0.9384, 0.6049, 0.9293], ["La", 0.3016, 0.9136, 0.7261], ["O", 0.7244, 0.9454, 0.6586], ["B", 0.1604, 0.8437, 0.5178], ["O", 0.5064, 0.9179, 0.2841], ["O", 0.6312, 0.8025, 0.9936], ["B", 0.6527, 0.9068, 0.9729], ["O", 0.2404, 0.8965, 0.2208], ["O", 0.4764, 0.5995, 0.4729], ["O", 0.5666, 0.6455, 0.299], ["B", 0.3108, 0.5787, 0.1628], ["B", 0.3532, 0.9216, 0.0119], ["B", 0.2356, 0.7871, 0.1453], ["B", 0.5355, 0.2059, 0.2183], ["O", 0.3625, 0.564, 0.6366], ["O", 0.9415, 0.6643, 0.3854], ["O", 0.5305, 0.2226, 0.3322], ["B", 0.575, 0.5729, 0.3994], ["O", 0.1729, 0.7387, 0.5778], ["B", 0.0467, 0.2406, 0.1489], ["B", 0.5174, 0.587, 0.21], ["O", 0.4175, 0.5287, 0.2195], ["O", 0.5525, 0.3826, 0.6271], ["La", 0.5059, 0.1479, 0.9648], ["La", 0.748, 0.2128, 0.377], ["O", 0.8505, 0.3875, 0.6453], ["O", 0.3947, 0.4118, 0.5051], ["B", 0.6853, 0.5965, 0.8367], ["B", 0.698, 0.0393, 0.6082], ["O", 0.9255, 0.9598, 0.8753], ["O", 0.3004, 0.6989, 0.2119], ["O", 0.1151, 0.7955, 0.7655], ["O", 0.4163, 0.2308, 0.5987], ["O", 0.4266, 0.0699, 0.7277], ["La", 0.9131, 0.1555, 0.9001], ["O", 0.9853, 0.2645, 0.0523], ["B", 0.9925, 0.1925, 0.6091], ["O", 0.1832, 0.2367, 0.4209], ["La", 0.3283, 0.3075, 0.2962], ["O", 0.6683, 0.0113, 0.949], ["O", 0.8827, 0.3498, 0.8442], ["La", 0.3934, 0.793, 0.3804], ["O", 0.8863, 0.8331, 0.0356], ["O", 0.1899, 0.4206, 0.8968], ["O", 0.2591, 0.9014, 0.4902], ["La", 0.9513, 0.918, 0.6731], ["O", 0.2809, 0.093, 0.2639], ["B", 0.8118, 0.9531, 0.3597], ["O", 0.4147, 0.9285, 0.9136], ["O", 0.548, 0.2273, 0.7588], ["B", 0.267, 0.3447, 0.903], ["O", 0.8522, 0.7627, 0.5448], ["B", 0.1185, 0.131, 0.7454], ["O", 0.1278, 0.3272, 0.1848], ["O", 0.5872, 0.8463, 0.4549], ["O", 0.0699, 0.6066, 0.7019], ["O", 0.1066, 0.1417, 0.8587], ["O", 0.8506, 0.8394, 0.3479], ["B", 0.897, 0.8585, 0.925], ["B", 0.682, 0.5923, 0.068], ["B", 0.708, 0.4755, 0.4203], ["B", 0.5966, 0.9134, 0.3564], ["O", 0.6879, 0.5889, 0.4663], ["B", 0.4547, 0.3382, 0.5765], ["O", 0.5669, 0.596, 0.1015], ["O", 0.6006, 0.4534, 0.3715], ["La", 0.9504, 0.5219, 0.546], ["O", 0.1271, 0.7482, 0.1075], ["O", 0.693, 0.3673, 0.7765], ["O", 0.8012, 0.4116, 0.421], ["La", 0.1471, 0.6206, 0.9216], ["B", 0.4117, 0.5267, 0.5383], ["O", 0.3245, 0.6882, 0.7928], ["O", 0.5886, 0.6338, 0.7871], ["B", 0.8845, 0.7553, 0.4308], ["O", 0.7164, 0.2455, 0.0006], ["O", 0.4321, 0.7627, 0.6364]]}, "structure_after_r2scan": {"lattice_angstrom": [[11.763, -0.366, -0.509], [-0.366, 11.407, -0.165], [-0.509, -0.165, 11.348]], "sites_fractional": [["O", 0.6637, 0.5489, 0.9304], ["La", 0.6547, 0.7481, 0.5991], ["La", 0.0961, 0.0508, 0.3931], ["O", 0.8817, 0.0162, 0.4478], ["O", 0.0491, 0.8653, 0.4738], ["O", 0.6196, 0.1966, 0.2387], ["O", 0.3913, 0.3239, 0.8974], ["B", 0.5045, 0.1728, 0.7065], ["O", 0.43, 0.2181, 0.1499], ["O", 0.9631, 0.1605, 0.2692], ["O", 0.7497, 0.5705, 0.125], ["O", 0.2824, 0.8019, 0.0275], ["O", 0.0046, 0.4851, 0.114], ["O", 0.1223, 0.2447, 0.6958], ["O", 0.158, 0.0561, 0.6132], ["B", 0.6787, 0.2612, 0.1574], ["La", 0.9251, 0.7042, 0.1562], ["O", 0.7089, 0.9849, 0.3261], ["O", 0.0069, 0.2415, 0.5119], ["La", 0.4314, 0.6971, 0.934], ["B", 0.1182, 0.7172, 0.6827], ["B", 0.2419, 0.9924, 0.1742], ["B", 0.0937, 0.4323, 0.1692], ["La", 0.8212, 0.3931, 0.0198], ["B", 0.1066, 0.3091, 0.4691], ["O", 0.1033, 0.424, 0.4594], ["B", 0.6538, 0.3269, 0.7318], ["B", 0.8752, 0.3781, 0.7646], ["B", 0.8579, 0.6835, 0.8541], ["O", 0.6927, 0.1421, 0.5598], ["O", 0.7842, 0.3058, 0.2015], ["O", 0.2957, 0.5697, 0.0195], ["O", 0.2038, 0.4797, 0.1841], ["O", 0.942, 0.1451, 0.6857], ["O", 0.2872, 0.0094, 0.0651], ["B", 0.3827, 0.6932, 0.6549], ["O", 0.892, 0.7982, 0.8321], ["O", 0.7623, 0.6401, 0.7779], ["O", 0.905, 0.6189, 0.9392], ["La", 0.3104, 0.9322, 0.7055], ["O", 0.7375, 0.9532, 0.6592], ["B", 0.1465, 0.8125, 0.5008], ["O", 0.5077, 0.9262, 0.2656], ["O", 0.6179, 0.7972, 0.007], ["B", 0.6328, 0.908, 0.0113], ["O", 0.2219, 0.8778, 0.2111], ["O", 0.4871, 0.5972, 0.4597], ["O", 0.5604, 0.6357, 0.2797], ["B", 0.2949, 0.5638, 0.146], ["B", 0.3187, 0.9134, 0.0024], ["B", 0.2193, 0.7667, 0.1328], ["B", 0.5016, 0.2027, 0.2505], ["O", 0.3683, 0.576, 0.6142], ["O", 0.9321, 0.6616, 0.371], ["O", 0.4614, 0.2071, 0.3565], ["B", 0.5776, 0.568, 0.3841], ["O", 0.1409, 0.7049, 0.5616], ["B", 0.9929, 0.2309, 0.1817], ["B", 0.5021, 0.5688, 0.1907], ["O", 0.3993, 0.5112, 0.2033], ["O", 0.5991, 0.3853, 0.6404], ["La", 0.4833, 0.1441, 0.968], ["La", 0.8002, 0.2091, 0.386], ["O", 0.9063, 0.3976, 0.659], ["O", 0.4253, 0.4065, 0.5188], ["B", 0.6596, 0.6124, 0.8286], ["B", 0.7151, 0.0491, 0.61], ["O", 0.9731, 0.9851, 0.8799], ["O", 0.292, 0.684, 0.2006], ["O", 0.1244, 0.8291, 0.7288], ["O", 0.453, 0.2287, 0.6128], ["O", 0.4659, 0.0711, 0.7457], ["La", 0.0409, 0.1808, 0.8973], ["O", 0.9513, 0.2253, 0.066], ["B", 0.0152, 0.2155, 0.6308], ["O", 0.189, 0.2404, 0.4371], ["La", 0.306, 0.3022, 0.2888], ["O", 0.6395, 0.0179, 0.0091], ["O", 0.9493, 0.3701, 0.8648], ["La", 0.3976, 0.7957, 0.3685], ["O", 0.9061, 0.8627, 0.0368], ["O", 0.1889, 0.3495, 0.9444], ["O", 0.2491, 0.866, 0.4801], ["La", 0.9576, 0.9297, 0.6583], ["O", 0.2178, 0.0863, 0.2389], ["B", 0.8106, 0.9435, 0.3751], ["O", 0.3925, 0.9263, 0.9182], ["O", 0.5972, 0.2308, 0.7756], ["B", 0.2916, 0.3401, 0.9208], ["O", 0.8593, 0.7571, 0.5414], ["B", 0.1772, 0.1376, 0.705], ["O", 0.0836, 0.3192, 0.2115], ["O", 0.5989, 0.8542, 0.4375], ["O", 0.0751, 0.6196, 0.7328], ["O", 0.2257, 0.1089, 0.8113], ["O", 0.8369, 0.8318, 0.3417], ["B", 0.9267, 0.8862, 0.9263], ["B", 0.6561, 0.5712, 0.0518], ["B", 0.7068, 0.4758, 0.4163], ["B", 0.6032, 0.9224, 0.3386], ["O", 0.6907, 0.5938, 0.4546], ["B", 0.4934, 0.3383, 0.5879], ["O", 0.543, 0.5701, 0.0798], ["O", 0.5997, 0.4456, 0.3582], ["La", 0.9723, 0.5364, 0.5343], ["O", 0.1106, 0.7145, 0.0935], ["O", 0.7576, 0.3616, 0.7896], ["O", 0.7997, 0.4176, 0.4339], ["La", 0.1018, 0.5596, 0.9337], ["B", 0.4279, 0.5271, 0.5318], ["O", 0.3303, 0.7205, 0.7538], ["O", 0.5653, 0.6528, 0.7759], ["B", 0.8824, 0.7512, 0.4236], ["O", 0.6401, 0.278, 0.0437], ["O", 0.4409, 0.7799, 0.5998]]}, "run_times": ["r²SCAN and HSE06 on the channel in our DFT code, 2 runs (3 to 12 atoms): 24 to 45 s each on 16 vCPUs (AMD EPYC, Intel Xeon).", "melt, quench and vibrations of the glass with PET-MAD, 6 runs (115 atoms): 2,564 to 2,788 s each on 4 vCPUs (AMD EPYC).", "r²SCAN relaxation of the glass in our DFT code, 6 runs (115 atoms): 233 to 749 s each on 16 vCPUs (AMD EPYC).", "levels of the glass in our DFT code, once with HSE06 and twice with dielectric-dependent PBE0, 6 runs (115 atoms): 263 to 948 s each on 16 vCPUs (AMD EPYC, Intel Xeon).", "melt and quench of the film with PET-MAD, 16 runs (147 atoms): 2,411 to 3,089 s each on 4 vCPUs (AMD EPYC).", "relaxation of the sheet on the film with PET-MAD and D3, 16 runs (183 atoms): 415 to 739 s each on 4 vCPUs (AMD EPYC).", "r²SCAN+rVV10 relaxation of the stack in our DFT code, 16 runs (183 atoms): 76 to 324 s each on 16 vCPUs (AMD EPYC, Intel Xeon)."]}